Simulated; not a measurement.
{"formula": "Sc2TiPd3", "space_group": "Cmmm", "property": "optical response and colour of a metal", "method": {"name": "r²SCAN", "program": "dft", "known_error": "In our tests on 21 metals, its reflectance near 633 nm missed the measured one by 4 percentage points in the median, but by 19 to 28 in copper, TiN and AuAl₂, and in an earlier test by 38 in VN."}, "notes": ["The spectrum is that of independent particles, without local fields or spin–orbit coupling. The free electrons' damping isn't calculated, but taken as 0.1 eV. The transitions between bands are smeared by 0.1 eV, and their lifetimes, which would smooth peaks and dips, are left out.", "A reflectance is a flat surface's at normal incidence, and the colour is that of its mirror reflection in daylight. They and ε are means over polarisations. The film is free-standing and has that mean ε, and the sunlight is AM1.5G. The sphere is far smaller than the wavelength, and a value for a range is a mean over photon energy. The dip is the lowest clear local minimum from 390 to 750 nm, and its place is only rough.", "The lowest plasmon is taken as the first energy at which ε₁ rises through zero with an ε₂ under 2, or under 5 if that zero is sharp. The strongest peak of energy loss can lie far higher. Over 8 eV ε₁ often grazes zero, so the plasmon can be many eV wide, and another zero could have counted. Its energy hasn't been tested against measurement."], "structure": {"cell": {"a": 4.539, "b": 14.317, "c": 3.198}, "sites": [["Sc", "4i", 0, 0.3301, 0], ["Ti", "2a", 0, 0, 0], ["Pd", "2c", 0.5, 0, 0.5], ["Pd", "4j", 0, 0.1446, 0.5]], "relaxed_in": "r²SCAN", "starting_structure": "a calculated one from the Alexandria database"}, "values": {"unscreened_plasma_energy_of_free_electrons_eV": 4.5, "least_unscreened_plasma_energy_over_polarisations_eV": 3.23, "polarisation_of_plasmon_and_onset": "along c", "lowest_plasmon_eV": 10.9, "interband_onset_eV": null, "reflectance_percent": {"450 nm": 34, "550 nm": 36, "633 nm": 54, "650 nm": 57}, "permittivity_at_633_nm": {"ε1": -4.7, "ε2": 9.0}, "dip_in_reflectance": {"wavelength_nm": 390, "reflectance_percent": 32}, "interband_ε2": {"0.5 eV": 45, "0.75 eV": 28, "1 eV": 28, "1.25 eV": 28, "1.5 eV": 17, "2 eV": 8.2, "3 eV": 8.2, "5 eV": 12}, "plasmonic_quality_−ε1/ε2_at_633_nm": 0.53, "colour_CIELAB": {"L*": 69, "a*": 12, "b*": 6, "C*": 14}, "sunlight_absorbed_by_an_opaque_piece_percent": 43, "daylight_through_a_10_nm_film_percent": 48, "width_of_hyperbolic_range_eV": 0.0, "absorption_of_a_small_sphere_in_water_um2_per_um3": {"400 to 700 nm": 23, "700 to 1350 nm": 6.2}, "mean_interband_ε2_from_800_to_2500_nm": 28}, "ground_state": {"method": "r²SCAN", "program": "dft", "energy_above_hull_meV_per_atom": 49, "magnetic_order": "none"}, "notes_on_the_results": {"notes": ["The free electrons' plasma energy is 4.50 eV (4.4 along a, 3.2 along b and 5.6 along c). The plasmon is given for light polarised along c, where the crystal conducts best. That polarisation's ε₁ first rises through zero at 2.27 eV, but with an ε₂ of 6.3 that is too damped to count as a plasmon. The lowest zero that is sharp, or has little loss, is the plasmon at 10.90 eV.", "Up to 8 eV, the mean ε₂ of the transitions between bands has local peaks of 17 at 4.6 eV and 4.0 at 7.8 eV. For light polarised along c, the ε₂ of the transitions between bands is already over 1 at 0.3 eV, the lowest energy that is looked at, so no onset is given. A clear window, in which it stays under 1 just above the plasmon, is looked for only where the plasmon lies under 5 eV.", "At 633 nm, depending on the polarisation, it reflects 57% along a, 51% along b and 56% along c, a contrast of 6 points.", "Between 0.5 and 5 eV, a small sphere of it in water absorbs with its most prominent peak at 2.12 eV, where its cross-section for each volume is 29 μm² per μm³ and ε is −2.6 + 6.8i for the polarisation that absorbs most. By 5 eV that cross-section has risen further, to 46. The sphere's plasmon needs ε₁ near −3.5 and a small ε₂.", "From 2.15 eV to 2.26 eV, ε₁ is negative for one polarisation and positive for another, and that is the widest of several such stretches. But to count as hyperbolic it has to be larger in size than ε₂ in both, and no such range is 0.05 eV wide. Within that stretch it comes nearest at 2.21 eV, where ε is −0.79 + 8.3i along a, 1.1 + 7.2i along b and −0.98 + 6.3i along c."]}, "run_times": {"this_property": ["r²SCAN single point with independent-particle optics (6 atoms, 560 k-points, 140-point k-mesh for the optics, 109 bands, k·p interpolation between the k-points): 56 s on 4 vCPUs (AMD EPYC)."]}}